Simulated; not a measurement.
{"formula": "Ta2WS6", "space_group": "C2/m", "property": "relaxed structure and formation energy", "method": {"name": "r²SCAN+rVV10", "program": "dft", "known_error": "On layered crystals in our tests, it missed measured formation enthalpies by 0.08 eV per atom and volumes by 1.9% on average. Its competing phases and elements may have used any of our builds. Put on one zero, their energies agreed within 0.13 meV per atom in nine of ten, but about one magnetic run in fifty ended in another state."}, "notes": ["A learned potential took the relaxation's first steps, and DFT finished it. No distortion of lower symmetry was looked for, except any that an order of spins or orbitals brings, so the crystal may be unstable against one.", "The values with spin–orbit coupling rest on a further run, with no atom moved. All the others leave it out.", "The hull is built from a list of measured and predicted phases of these elements, in the same method. Most of those were relaxed by a learned potential and then loosely by DFT, which in a few left the potential's cell as it was.", "In our tests the cohesive energies of 22 transition metals missed by 0.4 eV per atom on average, and a compound carries its elements' errors in proportion.", "The states at the Fermi level are averaged over about 0.1 eV.", "A label such as S1 counts that element's sites, in the structure's order.", "The formation energy is relative to bcc Ta, bcc W and orthorhombic S₈.", "Our list of phases has no other structure of this formula, so none was compared."], "structure": {"cell": {"a": 15.61, "b": 3.361, "c": 7.114, "beta": 109.8}, "sites": [["Ta", "4i", 0.3499, 0, 0.7013], ["W", "2a", 0, 0, 0], ["S", "4i", 0.1676, 0, 0.0716], ["S", "4i", 0.1724, 0, 0.5669], ["S", "4i", 0.4919, 0, 0.2453]], "relaxed_in": "r²SCAN+rVV10", "before_relaxation": {"source": "a calculated one from the Alexandria database", "space_group": "C2/m", "cell": {"a": 16.635, "b": 3.348, "c": 7.664, "beta": 114.69}, "sites": [["Ta", "4i", 0.3483, 0, 0.697], ["W", "2a", 0, 0, 0], ["S", "4i", 0.1615, 0, 0.0811], ["S", "4i", 0.1763, 0, 0.5597], ["S", "4i", 0.498, 0, 0.2356]]}}, "values": {"formation_energy_eV_per_atom": -1.027, "energy_above_hull_meV_per_atom": 84, "cohesive_energy_eV_per_atom": 5.86, "band_gap_eV": 0.0, "states_at_fermi_level_per_eV_per_atom": 0.29, "unenhanced_sommerfeld_coefficient_mJ_per_K2_per_mol_of_atoms": 0.69, "density_g_per_cm3": 6.98, "volume_Å3_per_atom": 19.51, "magnetic_order": "none", "formation_energy_with_spin_orbit_eV_per_atom": -1.018, "band_gap_with_spin_orbit_eV": 0.0, "states_at_fermi_level_with_spin_orbit_per_eV_per_atom": 0.26, "dimensions_of_bonding": 2, "is_polar": false, "nearest_neighbours_Å": {"Ta–S": 2.37, "W–S": 2.46}, "neighbours": {"Ta": "6 S at 2.37 to 2.61 Å and 2 W at 3.07 Å [TaS₆ octahedron, uneven bonds, angles 82 to 104°]", "W": "6 S (4 at 2.46 and 2 at 2.49 Å) and 4 Ta at 3.07 Å [WS₆ octahedron, angles 81 to 99°]", "S1": "2 Ta at 2.41 Å and 1 W at 2.49 Å", "S2": "3 Ta (2 at 2.48 and 1 at 2.61 Å)", "S3": "1 Ta at 2.37 Å and 2 W at 2.46 Å"}, "shortest_distances_of_other_pairs_Å": {"Ta–Ta": 3.36, "W–W": 3.36}, "lowest_mixture_of_other_formulas": [{"formula": "TaS2", "space_group": "P6_3/mmc", "share_of_atoms": 0.667, "formation_energy_eV_per_atom": -1.209, "structure_is_from": "the Materials Project"}, {"formula": "WS2", "space_group": "P6_3/mmc", "share_of_atoms": 0.333, "formation_energy_eV_per_atom": -0.916, "structure_is_from": "the Materials Project"}], "energy_above_that_mixture_meV_per_atom": 84}, "notes_on_the_results": {"notes": ["Through its 6 S, Ta shares edges with 4 Ta and 2 W. Through its 6 S, W shares edges with 4 Ta and 2 W.", "The strongest bonds, judged by their lengths, form layers, and the shortest contact between those is S–S at 3.50 Å.", "No lower state came from starting with parallel or opposed spins.", "It has no gap, as the valence and conduction bands overlap, by at least 0.34 eV.", "With spin–orbit coupling it has no gap, as the valence and conduction bands overlap by at least 0.24 eV. Without it there is none, as they overlap by at least 0.34 eV. The two overlaps come from different k-points, so a change in them needn't all be the coupling's."]}, "run_times": {"relaxation_and_ground_state": ["The learned potential PET-MAD, first guess at the structure, which DFT may not use (9 atoms): 21 s on 4 vCPUs (AMD EPYC).", "r²SCAN+rVV10 single point, 2 runs (9 atoms): 10 s (60 k-points, spin-polarised) and 11 s (192 k-points, light settings) on 4 vCPUs (AMD EPYC).", "r²SCAN+rVV10 single point, 7 runs (spin-polarised, light settings): from 7 s (9 atoms, 192 k-points) to 19 s (18 atoms, 96 k-points) on 16 vCPUs (AMD EPYC), summing to 79 s.", "r²SCAN+rVV10 relaxation, 2 runs (9 atoms): 17 s (525 k-points, 5 steps) and 20 s (225 k-points, 9 steps) on 16 vCPUs (AMD EPYC).", "r²SCAN+rVV10 single point with band energies, 4 runs (9 atoms, 288 k-points): from 6 s (bands at 29 k-points) to 24 s (bands at 1,367 k-points) on 16 vCPUs (AMD EPYC), summing to 47 s.", "r²SCAN+rVV10 single point with density of states (9 atoms, 108 k-points, 864-point k-mesh for the density of states): 10 s on 16 vCPUs (AMD EPYC).", "r²SCAN+rVV10+SOC single point with density of states (9 atoms, 108 k-points, 864-point k-mesh for the density of states): 27 s on 16 vCPUs (AMD EPYC).", "r²SCAN+rVV10+SOC single point with band energies (9 atoms, 108 k-points, bands at 13 k-points): 10 s on 16 vCPUs (AMD EPYC).", "Together these used 59 vCPU-minutes."]}}